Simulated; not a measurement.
{"material": "amorphous Al₉₀Sc₁₀ oxynitride with 27% N", "nominal_atomic_percent": {"Al": 38.77, "N": 15.37, "O": 41.56, "Sc": 4.31}, "how_its_cells_were_made": "The learned potential PET-MAD-S 1.6 cooled 6 melts of about 101 atoms (starting temperature 3400 to 4100 K) at 75 to 90 K/ps, with its pressure corrected to DFT's, to 45% of their starting temperature, and then to 300 K in a few ps. VASP, in r²SCAN+rVV10 without spin, then relaxed each glass's atoms and volume at 0 K. Springs kept the hot anions from pairing. So fast a quench leaves more disorder than a real glass has, and the composition may really crystallise or unmix.", "cell": "Number 4 of 6. One cell's values scatter about the glass's.", "atoms_in_the_cell": {"Al": 40, "N": 16, "O": 42, "Sc": 4}, "structure": {"method": "A learned potential's quench, last relaxed in r²SCAN+rVV10 by our DFT code.", "cubic_cell_side_angstrom": 10.449, "positions_angstrom": {"Al": [[1.23, 5.99, 1.09], [4.96, 2.67, 3.17], [2.14, 8.22, 8.05], [3.55, 5.95, 9.5], [3.64, 5.44, 2.35], [9.67, 3.76, 1.93], [8.18, 3.2, 4.62], [4.73, 7.1, 6.96], [0.7, 2.62, 9.95], [9.12, 9.04, 3.37], [1.17, 7.14, 3.78], [8.34, 4.89, 8.07], [9.62, 9.55, 9.06], [1.3, 9.42, 2.55], [6.31, 7.24, 2.77], [4.35, 10.0, 2.92], [4.19, 1.37, 8.34], [0.12, 5.11, 5.88], [1.11, 0.74, 7.43], [5.47, 2.24, 5.67], [7.3, 6.98, 6.12], [4.82, 3.3, 0.17], [2.26, 2.65, 5.06], [4.66, 9.02, 9.17], [2.73, 9.1, 5.53], [2.75, 5.85, 5.67], [0.35, 6.38, 8.69], [5.77, 5.21, 4.61], [1.13, 3.83, 7.77], [8.93, 1.66, 7.59], [5.46, 9.85, 6.09], [2.71, 8.15, 0.89], [7.01, 9.01, 0.95], [2.23, 0.21, 10.35], [7.97, 2.52, 9.9], [5.3, 4.38, 7.52], [8.72, 6.07, 3.76], [6.13, 6.18, 9.77], [2.14, 2.94, 1.99], [5.89, 0.92, 0.74]], "N": [[2.88, 9.83, 1.76], [4.96, 4.7, 9.43], [3.11, 7.62, 6.46], [1.12, 7.64, 1.94], [9.53, 2.77, 0.4], [4.91, 2.65, 7.32], [6.33, 3.41, 4.38], [10.12, 5.05, 7.65], [3.08, 6.29, 0.8], [1.77, 4.16, 6.05], [4.6, 5.43, 6.08], [7.09, 6.52, 4.37], [2.86, 8.96, 9.65], [3.91, 3.61, 1.89], [10.21, 10.33, 2.62], [4.95, 7.22, 8.8]], "O": [[8.91, 2.16, 5.85], [9.2, 4.74, 4.84], [5.71, 9.72, 10.39], [6.96, 5.38, 7.06], [5.16, 5.87, 3.03], [7.84, 5.73, 9.54], [0.26, 8.13, 8.38], [6.34, 0.75, 5.6], [0.98, 4.36, 1.81], [1.76, 1.82, 0.69], [5.54, 8.78, 2.53], [5.12, 1.09, 2.4], [8.53, 8.71, 10.23], [1.5, 2.36, 3.49], [0.39, 10.4, 10.08], [10.41, 6.1, 10.34], [8.01, 3.17, 8.27], [6.52, 2.66, 0.46], [1.77, 3.91, 9.38], [9.84, 10.43, 7.45], [9.8, 7.44, 3.94], [0.93, 6.61, 5.53], [2.12, 6.41, 8.56], [2.44, 1.07, 8.61], [1.31, 1.35, 5.78], [1.7, 9.59, 6.9], [8.77, 7.48, 6.78], [6.51, 7.03, 0.86], [8.87, 5.35, 2.16], [4.14, 9.83, 4.77], [3.96, 2.37, 4.63], [9.16, 9.85, 4.92], [1.56, 8.87, 4.27], [0.22, 2.27, 8.14], [8.0, 8.16, 2.31], [4.47, 1.59, 10.11], [7.46, 0.26, 1.37], [6.02, 8.18, 6.34], [8.36, 0.89, 9.21], [9.12, 2.65, 3.22], [2.59, 5.94, 3.77], [4.74, 10.16, 7.74]], "Sc": [[10.14, 8.63, 6.15], [10.2, 1.19, 4.33], [8.69, 6.82, 0.64], [9.38, 0.66, 0.96]]}}, "density": {"method": "The volume that VASP's r²SCAN+rVV10 gave after the learned potential's quench.", "known_error": "It was 4% from the measured density (root mean square) in 45 oxide glasses and dense films.", "g_per_cm3": 3.14}, "thermal_conductivity": {"method": "Calculated by the harmonic theory of Allen and Feldman, in r²SCAN+rVV10 without spin, by our plane-wave PAW DFT code. That relaxed the cell's atoms again at its volume, to 0.003 eV/Å, and found its force constants by perturbation theory, at 500 eV and Γ. They were interpolated to 4×4×4 wavevectors, with the long-ranged forces of the Born charges. A mode's diffusivity sums its couplings to the others by the heat flux, and we gave that sum's delta function a Gaussian's standard deviation of 1.5 meV, which is four spacings of the lower half of the modes. The modes have Bose–Einstein statistics, and the structure is frozen at every temperature. Anharmonicity, the long free paths of sound waves, any electrons' heat and a film's interfaces are left out.", "known_error": "It usually reads low, and it failed its check on films. For about 55 bulk oxide glasses at room temperature, it gave a median 0.8 of the measured value, and 0.65 to 1.1 for eight in ten. About a quarter of those were measured as diffusivities, which we multiplied by our own heat capacities. For 19 oxide and nitride films the median was 0.8 too, but that range was 0.5 to 1.6, and it predicted the changes between one laboratory's films no better than assuming none. In–Zn and In–Ga–Zn oxides read 0.45 to 0.75, and no oxide of Hf or Zr could be checked. Other temperatures are nearly unchecked, and the cold values can be much lower still, as Si₃N₄'s was at 100 K.", "cautions": ["Some of these results are doubtful; see the notes after them."], "at_300_k_w_per_m_k": 1.47, "along_x_y_and_z_at_300_k_w_per_m_k": [1.35, 1.52, 1.53], "by_temperature_w_per_m_k": {"100 K": 0.553, "150 K": 0.886, "200 K": 1.14, "250 K": 1.33, "300 K": 1.47, "400 K": 1.64, "500 K": 1.75, "600 K": 1.81}, "notes_on_the_results": {"cautions": ["In this cell, halving or doubling the Gaussian changes the value at 100 K by 12%."]}}, "dielectric_response": {"method": "Perturbation theory in r²SCAN+rVV10 by our DFT code, on a shifted 2×2×2 mesh, with the ions' part from the harmonic modes at Γ. One soft mode can dominate that part in a cell.", "known_error": "These weren't themselves checked against measurements. In 356 oxide cells both constants were a median 2% above those of a method in VASP, whose static constant erred by about 25% against measured oxides. That one was 1.6 to 1.8 times too high for five of nine films with much La or Zr, and only 0.4 to 0.6 of the four highest measured constants, those of Nb₂O₅, SrTa₂O₆, LaLuO₃ and a bismuth borate.", "electronic_dielectric_constant": 3.33, "static_dielectric_constant": 8.83, "mean_born_charges_e": {"Al": 2.66, "N": -2.26, "O": -2.01, "Sc": 3.47}}, "run_times": ["r²SCAN+rVV10 relaxation, perturbation theory with a field and Allen–Feldman sums in our DFT code (102 atoms): 605 s on 16 vCPUs (AMD EPYC)."]}